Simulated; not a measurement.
{"formula": "MnFeI6", "space_group": "C2/m", "property": "magnetic ground state among collinear orders", "method": {"name": "r²SCAN+U+rVV10 (U = 1.7 eV on Mn and 2.5 eV on Fe)", "program": "dft", "known_error": "On oxides and halides with a U in our tests, it told rightly whether a magnet has a net moment or is an antiferromagnet in 158 of 184, missed measured ordered moments by 0.3 μB on average, and gave an order to 10 of 11 that really have none. Its competing phases and elements may have used any of our builds. Put on one zero, their energies agreed within 0.13 meV per atom in nine of ten, but about one magnetic run in fifty ended in another state."}, "notes": ["The moments are spins alone, and a site's is that within a sphere whose radius is about 0.4 of its atom's shortest bond.", "A label such as I2 counts that element's sites, in the structure's order.", "The values with spin–orbit coupling rest on a further run, with no atom moved and the spins started along c. All the others leave it out."], "caution": "Some of these results are doubtful; see the notes after them.", "values": {"magnetic_order": "antiferromagnetic", "kind_of_order_is_decided_in_this_method": true, "net_moment_μB_per_formula_unit": 0.0, "site_moments_μB": {"Mn": [4.36, -4.36], "Fe": [3.86, -3.86], "I2": [0.12, -0.12], "I1": [0.18, -0.18]}, "with_spin_orbit": {"sizes_of_spin_moments_μB": {"Mn": 4.39, "Fe": 3.84, "I": 0.12}}, "without_it_on_the_same_k_points": {"sizes_of_spin_moments_μB": {"Mn": 4.36, "Fe": 3.86, "I": 0.14}}, "list_of_orders": [{"order": "Fe opposed to Mn (spins opposed in all of the Fe–Mn pairs at 3.43 Å, none of the Mn–Mn pairs at 6.87 Å and none at 6.90 Å)", "energy_meV_per_magnetic_atom": -23}, {"order": "the ground state's order (spins opposed in all of the Fe–Mn pairs at 3.43 Å, half of the Mn–Mn pairs at 6.87 Å and half at 6.90 Å)", "energy_meV_per_magnetic_atom": -16.8}, {"order": "spins opposed in all of the Fe–Mn pairs at 3.43 Å, none of the Mn–Mn pairs at 6.87 Å and all at 6.90 Å", "energy_meV_per_magnetic_atom": -10.1}, {"order": "parallel spins", "energy_meV_per_magnetic_atom": 0}]}, "structure": {"cell": {"a": 7.018, "b": 12.133, "c": 6.754, "beta": 96.98}, "sites": [["Mn", "2a", 0, 0, 0], ["Fe", "2c", 0, 0, 0.5], ["I", "4i", 0.321, 0, 0.2881], ["I", "8j", 0.1612, 0.1596, 0.761]], "relaxed_in": "r²SCAN+U+rVV10 (U = 1.7 eV on Mn and 2.5 eV on Fe)", "starting_structure": "a calculated one from the Alexandria database"}, "ground_state": {"method": "r²SCAN+U+rVV10", "program": "dft", "energy_above_hull_meV_per_atom": 118}, "notes_on_the_results": {"notes": ["By their coarse meshes of k-points, the list's energies can be several meV off.", "Spins are opposed in all of the Fe–Mn pairs at 3.38 Å. The spins form alternating (011) layers, 2.9 Å apart.", "This is the lowest state found from 14 collinear starts. The list's distances and energies, per Mn or Fe atom, are from rougher runs with fewer k-points, on the structure relaxed from parallel spins. With the two compared states relaxed and with the full k-points, this state lies 43 meV per Mn or Fe atom below parallel spins. The order that is lowest in the list ends 9.7 meV per Mn or Fe atom above this one. The list leaves out further states, from −7.1 up.", "This order ends lower than in the list, after a relaxation that strains the crystal by up to 6.4% and shifts atoms by up to 0.20 Å.", "The electrons with a U may settle in several states, and this is the lowest that a search found in this cell.", "The crystal comes out as a metal with its U, which suits insulators: a U favours moments, and an order of charges or orbitals that would open a gap can be missed.", "Spin–orbit coupling takes the ground state's density of states at the Fermi level from 0.66 to 0.52 per eV per atom."]}}